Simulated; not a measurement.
{"property": "how strain changes a hop's barrier", "host": "SiGe ordered as zinc blende", "formula": "SiGe", "defect": "an interstitial C", "symbol": "C_i", "method": "Plane-wave PAW DFT, in a supercell of 256 sites with one k-point away from Γ, Gaussian smearing of 0.01 eV and no symmetry, at 0 K and without vibrations, dispersion or spin–orbit coupling. The starts are the lowest form and the highest saddle of the lowest path for long-range travel that a search with elastic bands had found in r²SCAN, without strain and with an older build. r²SCAN relaxed the atoms to 0.005 eV/Å without strain, and to 0.01 at each strain of the series. The saddle, to twice those forces, came from a minimum-mode search that tested its curvature and order once but not its ends, and was mostly followed by relaxations across that mode and our own Newton steps along it. HSE06 and PBEsol each moved the atoms again, without strain. Each method has its own lattice and elastic constants, and its cutoff's middle is 450 eV in r²SCAN, 390 eV in HSE06 and 390 eV in PBEsol. Each relaxed cell was searched for lower electronic states. A strained one starts from the unstrained structure and magnetic order, so another form may come lower under strain. Dipoles come from the stress less the perfect supercell's, averaged over the defect's own symmetry.", "known_error": "This kind missed its check against measurements. The main methods missed five measured migration volumes, all small, by 93% of their mean size on average. Only one was in a host with a gap, germanium, where r²SCAN has the right sign but over twice the size. No saddle's anisotropy was checked. A migration volume can depend on the supercell's size, mostly in oxides and Ge. In r²SCAN a larger supercell changed 13 of 77 migration volumes by over 10% and 0.5 Å³, with a median of 19% among those. Ten of them were among the 32 in oxides, and two among the five in Ge.", "definitions": "Strain and stress are positive in tension. The conventional cell's a lies along x and its b in the plane of x and y, and tensors are listed as xx, yy, zz, yz, xz and xy. The elastic dipole is minus the formation energy's slope in the strain, with the atoms' chemical potentials fixed. The relaxation volume is that energy's slope in the pressure, where 1 Å³ is 6.24 meV/GPa. It's the crystal's change of volume at a fixed number of sites. An atom's listed neighbours are only its nearest, and may leave out bonds that are over about a tenth longer. The barrier is the saddle's energy over the lowest form's, which needn't lie beside it, and leaves out the defect's formation. The migration dipole is the saddle's less the mean over the lowest form's orientations, and a positive migration volume means that pressure raises the barrier. Under biaxial strain the crystal is a film on the named plane with a free face, and under uniaxial stress a bar along the named direction with free sides, both by linear elasticity. Slopes are for the printed orientation under each equivalent plane or direction. The series takes at each sign the one that lowers the energy most, as if the defect could turn, and does so for the form and the saddle separately, so it gives the easiest copy of this hop, which needn't be enough for long-range travel. The barrier's slopes hold only while a strain splits the lowest form's orientations by less than kT.", "notes": ["This charge needn't be the stable one at a given Fermi level."], "host_crystal": {"space_group": "F-43m", "a_b_c_Å": {"r²SCAN": [5.547, 5.547, 5.547], "HSE06": [5.551, 5.551, 5.551], "PBEsol": [5.54, 5.54, 5.54]}, "volume_per_atom_Å3": {"r²SCAN": 21.33, "HSE06": 21.38, "PBEsol": 21.25}, "bulk_modulus_GPa": {"r²SCAN": 84, "HSE06": 85, "PBEsol": 81}, "elastic_constants_in_r²SCAN_GPa": {"C11": 149, "C12": 52, "C44": 77}, "band_gap_eV": {"r²SCAN": 0.77, "HSE06": 1.1, "PBEsol": 0.46}, "gap_under_pressure_meV_per_GPa": {"r²SCAN": -17.5, "HSE06": -17.6, "PBEsol": -19.4}}, "lowest_form": {"charge": 0, "net_spin_μB": 0, "structure_in_r²SCAN": {"point_group_within_0.04_Å": "mm2", "in_words": "One C lies between the sites, with 2 Si at 1.79 Å and 1 Ge at 1.84 Å. One Ge has 1 C at 1.84 Å and 2 Si at 2.33 Å, and lies 0.72 Å from a site of Ge, which in the perfect crystal has 4 neighbours at a mean 2.40 Å. The host's other largest moves are Si by 0.35 Å, Si by 0.35 Å, Si by 0.32 Å and Si by 0.32 Å.", "nearest_atoms_Å": ["Ge 0.92 0.00 0.00", "C -0.92 0.00 0.00", "Si -1.44 -1.22 -1.22", "Si -1.44 1.22 1.21", "Si 1.85 1.51 -1.51", "Si 1.85 -1.51 1.51"]}, "Bader_charges_and_volumes_in_r²SCAN": "C -2.32 e and 19.5 Å³; Ge +0.10 e and 21.2 Å³; the perfect host's Ge -0.35 e and 23.4 Å³; the perfect host's Si +0.35 e and 19.2 Å³", "elastic_dipole_eV": {"r²SCAN": [15.2, 0.0, 0.0, -5.0, 0.0, 0.0], "HSE06": [15.0, -0.1, -0.1, -5.0, 0.0, 0.0], "PBEsol": [13.5, -0.1, -0.1, -4.6, 0.0, 0.0]}, "relaxation_volume_Å3": {"r²SCAN": 9.7, "HSE06": 9.3, "PBEsol": 8.7}}, "saddle": {"charge": 0, "net_spin_μB": 0, "structure_in_r²SCAN": {"point_group_within_0.04_Å": "1", "in_words": "One C lies between the sites, with 1 Si at 1.79 Å and 2 Ge at 2.02 to 2.10 Å. The host's other largest moves are Si by 0.40 Å, Ge by 0.32 Å, Ge by 0.32 Å and Ge by 0.31 Å.", "nearest_atoms_Å": ["C 0.00 0.00 0.00", "Si 0.11 0.47 1.72", "Ge 1.89 -0.68 -0.20", "Ge -0.99 1.83 -0.22", "Ge -1.27 -0.87 3.03"]}, "Bader_charges_and_volumes_in_r²SCAN": "C -1.87 e and 16.8 Å³", "elastic_dipole_eV": {"r²SCAN": [4.5, -3.1, 9.1, -3.1, -1.8, 4.2], "HSE06": [4.1, -3.6, 8.8, -3.6, -1.6, 4.5], "PBEsol": [3.1, -2.7, 8.3, -2.9, -1.4, 4.2]}, "relaxation_volume_Å3": {"r²SCAN": 6.7, "HSE06": 5.8, "PBEsol": 5.8}}, "hop": {"largest_moves_between_its_ends": "C by (0.5, -1.2, -0.3) Å, Ge by (0.8, -0.1, 0.2) Å and Si by (-0.2, -0.1, -0.8) Å", "barrier_eV": {"r²SCAN": 0.9, "HSE06": 0.93, "PBEsol": 0.75}, "migration_dipole_eV": {"r²SCAN": [-0.6, -8.1, 4.0, -3.1, -1.8, 4.2], "HSE06": [-0.9, -8.6, 3.9, -3.6, -1.6, 4.5], "PBEsol": [-1.3, -7.1, 3.9, -2.9, -1.4, 4.2]}, "migration_volume_Å3": {"r²SCAN": -3.0, "HSE06": -3.5, "PBEsol": -2.9}, "slopes_of_the_barrier": {"meV_per_%_of_biaxial_strain": {"(0 0 1)": {"r²SCAN": 116, "HSE06": 122, "PBEsol": 113}, "(0 1 0)": {"r²SCAN": -91, "HSE06": -91, "PBEsol": -80}, "(1 0 0)": {"r²SCAN": 37, "HSE06": 41, "PBEsol": 22}}, "meV_per_%_of_strain_under_uniaxial_stress": {"[1 1 0]": {"r²SCAN": 13, "HSE06": 12, "PBEsol": 11}, "[1 -1 0]": {"r²SCAN": 99, "HSE06": 105, "PBEsol": 98}, "[1 0 -1]": {"r²SCAN": -63, "HSE06": -60, "PBEsol": -53}, "[0 1 1]": {"r²SCAN": 50, "HSE06": 57, "PBEsol": 40}, "[0 1 -1]": {"r²SCAN": -14, "HSE06": -18, "PBEsol": -19}, "[1 0 1]": {"r²SCAN": -25, "HSE06": -27, "PBEsol": -24}}}, "classical_rates_with_an_assumed_prefactor_of_1e13_per_s": {"at_400_°C": {"log10_of_hops_per_s": {"r²SCAN": 6.3, "HSE06": 6.1, "PBEsol": 7.4}, "factor_at_1_GPa_of_pressure": {"r²SCAN": 1.4, "HSE06": 1.5, "PBEsol": 1.4}, "range_of_the_methods_in_decades": 1.3}, "at_1000_°C": {"log10_of_hops_per_s": {"r²SCAN": 9.5, "HSE06": 9.3, "PBEsol": 10.0}, "factor_at_1_GPa_of_pressure": {"r²SCAN": 1.2, "HSE06": 1.2, "PBEsol": 1.2}, "range_of_the_methods_in_decades": 0.7}}}, "agreement_of_the_methods": "Each of the defect's volumes and slopes has 3 methods. Of the 12 that aren't close to zero, they agree on every sign, and their range is a median 15% of the largest size.", "series_in_r²SCAN": {"hydrostatic_pressure": {"volume_change_%": [-1.5, 0.0, 1.5], "pressure_GPa": [1.31, 0.0, -1.22], "lowest_form": {"change_in_formation_energy_meV": [77, 0, -76], "mean_distance_from_C_to_its_2_nearest_Si_Å": [1.79, 1.795, 1.798]}, "saddle": {"change_in_formation_energy_meV": [53, 0, -53], "mean_distance_from_C_to_its_1_nearest_Si_Å": [1.787, 1.791, 1.795]}, "barrier_eV": [0.871, 0.895, 0.918]}, "biaxial_strain_on_(0 0 1)_unless_another_is_named": {"strain_%": [-2.0, -1.0, 0.0, 1.0, 2.0], "stress_GPa": [-3.53, -1.7, 0.0, 1.59, 3.07], "volume_change_per_unit_strain": 1.3, "lowest_form": {"plane": ["(1 0 0)", "(1 0 0)", null, "(0 0 1)", "(0 0 1)"], "change_in_formation_energy_meV": [-231, -110, 0, -172, -365], "mean_distance_from_C_to_its_2_nearest_Si_Å": [1.785, 1.79, 1.795, 1.801, 1.809]}, "saddle": {"plane": ["(0 0 1)", "(0 0 1)", null, "(0 1 0)", "(0 1 0)"], "change_in_formation_energy_meV": [-122, -55, 0, -162, -330], "mean_distance_from_C_to_its_1_nearest_Si_Å": [1.787, 1.789, 1.791, 1.793, 1.793]}, "barrier_eV": [1.005, 0.951, 0.895, 0.906, 0.931]}, "uniaxial_stress_along_[1 1 0]_unless_another_is_named": {"strain_%": [-1.0, 0.0, 1.0], "stress_GPa": [-1.63, 0.0, 1.55], "volume_change_per_unit_strain": 0.63, "lowest_form": {"direction": ["[0 1 1]", null, "[1 1 0]"], "change_in_formation_energy_meV": [-106, 0, -82], "mean_distance_from_C_to_its_2_nearest_Si_Å": [1.79, 1.795, 1.797]}, "saddle": {"direction": ["[1 -1 0]", null, "[1 0 -1]"], "change_in_formation_energy_meV": [-72, 0, -99], "mean_distance_from_C_to_its_1_nearest_Si_Å": [1.79, 1.791, 1.792]}, "barrier_eV": [0.93, 0.895, 0.878]}}, "run_times": ["r²SCAN relaxation and search for lower states of the perfect supercell, in the DFT code (256 atoms): 131 s on 32 vCPUs (AMD EPYC).", "r²SCAN relaxation and search for lower states, in the DFT code (257 atoms): 193 s on 32 vCPUs (AMD EPYC).", "r²SCAN relaxations and searches for lower states under strain of the perfect supercell, in the DFT code, 8 runs (256 atoms): 213 to 484 s each on 32 vCPUs (AMD EPYC).", "r²SCAN relaxations and searches for lower states under strain, in the DFT code (257 atoms): 1,605 s on 32 vCPUs (AMD EPYC).", "r²SCAN saddle search and search for lower states, in the DFT code (257 atoms): 936 s on 32 vCPUs (AMD EPYC).", "r²SCAN saddle searches and searches for lower states under strain, in the DFT code (257 atoms): 1,328 s on 32 vCPUs (AMD EPYC).", "HSE06 relaxation and search for lower states of the perfect supercell, in the DFT code (256 atoms): 55 s on one H200.", "HSE06 relaxation and search for lower states, in the DFT code (257 atoms): 62 s on one H200.", "HSE06 saddle search and search for lower states, in the DFT code (257 atoms): 74 s on one H200.", "PBEsol relaxation and search for lower states of the perfect supercell, in the DFT code (256 atoms): 169 s on 16 vCPUs (AMD EPYC).", "PBEsol relaxation and search for lower states, in the DFT code (257 atoms): 228 s on 16 vCPUs (AMD EPYC).", "PBEsol saddle search and search for lower states, in the DFT code (257 atoms): 319 s on 16 vCPUs (AMD EPYC)."]}